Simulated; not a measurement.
{"material": "amorphous SiO₂/largely crystalline HfO₂ with an oxide layer of 75% Ta and 25% Al", "family": "dipole layers between amorphous silica and largely crystalline hafnia", "design": {"dopant": "Al", "codopant": "Ta", "share": 75}, "added_cations_1e14_per_cm2": {"Al": 1.81, "Ta": 5.44}, "method": "Learned potentials made this structure. NEP89 quenched the two films, and PET-MAD relaxed them, and then, with every mass set to 25 u, melted the middle of the stack at 5000 K, held it at 3200 K for 4.5 ps, cooled it to 1400 K in 9 ps and then to 100 K, and relaxed it. r²SCAN at 500 eV (PAW, Γ point, dipole correction) then relaxed it for up to 12 steps, towards 0.12 eV/Å. Atoms tagged 0 stayed where the potentials put them, and those tagged 2 moved as one body. The undoped stacks' and crystalline oxides' values were calculated beforehand in the DFT code, with the same PAW files. A threshold shift is the vacuum step of a blank, which is the same stack with a layer of HfO₂, less this stack's.", "check_against_measurements": "This method missed its check: for six elements, differences between mean shifts were 0.32 V off, where 0.25 was allowed and predicting no change gives 0.44. That supports a large change's direction, and not its size. The other quantities are unchecked. Measured with Al alone, in other stacks: +40 mV for each 10¹⁴/cm² (Suarez-Segovia et al., IEEE Electron Device Letters), and +0.12 V for 0.56 nm of its oxide (Zheng et al., IEEE Transactions on Electron Devices, 2022).", "limits": "There is no silicon channel, gate metal or fixed charge, and the layer was put at the interface by hand. The potentials have no explicit long-range electrostatics. PET-MAD's energies favour large dipoles more than r²SCAN's do, so it probably exaggerates differences between layers. The slab's free faces can set its gap. The melt's height is fixed by an assumed volume for each oxide, which the added thickness mostly repeats.", "note": "This is one small glass. Its step scatters from glass to glass by 0.6 to 1.2 V, depending on the layer, so only the mean of many is a prediction. A state's shares are as the DFT code divides it among the atoms, and another division would give other shares.", "zero_of_the_shifts": "The blank only adds HfO₂ to HfO₂, which should shift nothing, yet its vacuum step lies 0.26 ± 0.05 V from that of the stack with no layer, for an unknown cause. So the zero of these shifts is unsure by about that much, and those from the blank were mostly more negative than the measured ones.", "threshold_shift_of_all_cells_V": {"mean": 0.017, "standard_error": 0.079, "cells": 126, "mean_from_the_stack_with_no_layer": 0.278}, "r2SCAN": {"vacuum_step_hafnia_less_silica_eV": -2.265, "slab_gap_eV": 3.649, "highest_filled_state_shares": {"O": 0.96, "Si": 0.04, "Hf": 0.0, "Ta": 0.0, "Al": 0.0}, "lowest_empty_state_shares": {"O": 0.34, "Si": 0.01, "Hf": 0.09, "Ta": 0.56, "Al": 0.0}, "threshold_shift_V": 0.262, "largest_force_left_eV_per_angstrom": 0.079, "dopants": {"Al": {"effective_coordination_number": 4.26, "oxygen_bond_angstrom": 1.785, "share_of_its_oxygens_on_Si": 0.33, "share_of_its_oxygens_on_Hf": 0.67}, "Ta": {"effective_coordination_number": 4.85, "oxygen_bond_angstrom": 1.933, "share_of_its_oxygens_on_Si": 0.32, "share_of_its_oxygens_on_Hf": 0.64}}, "Si_O_Si_bridges": 40, "oxygens_on_one_Si": 16, "O_O_bonds": 0}, "structure_from_the_learned_potentials": {"cell_angstrom": [10.5, 10.5, 30.0], "elements": "O O Si O Si Si Si O O O O Si O O O O O O O Si O Si O Si O Si Si O O Si O Si O O O O O Si O O Si O Si Si O O Si O O O O Si Si O O O Si O Si O O O O O O O O Si O Si Si O Hf O O Hf O Hf O O Hf O Hf O O O O O Hf Hf O O Hf O O O O Hf O O Hf O O O O O O O Hf Hf O O O O Hf O Hf O Hf Hf O O Hf Hf Hf O O Hf O O Hf O Hf O O O O Hf O Hf O O O O O Ta O O O O O O O O O Al Ta Al Ta O O O O O O Ta O Ta O Ta", "tags": "01110001101101101001010101101101101111000100010111111011000110001001110122111111122221211221121121211211112212212122222112221121222221112211212111111111111111111111111111", "positions_angstrom": [[1.367, 3.552, 9.248], [0.743, 4.916, 11.368], [6.961, 4.709, 9.784], [4.362, 3.556, 13.259], [2.68, 0.043, 7.453], [1.785, 3.06, 7.752], [7.221, 2.867, 6.137], [2.817, 0.154, 15.673], [6.093, 9.911, 11.515], [1.906, 1.447, 7.685], [7.904, 1.042, 11.096], [3.536, 7.886, 14.201], [5.672, 4.278, 8.84], [8.516, 9.446, 17.189], [3.754, 6.244, 14.006], [3.459, 10.0, 8.799], [3.71, 0.95, 12.878], [0.466, 3.497, 6.827], [2.461, 7.602, 8.779], [0.08, 1.178, 12.739], [6.526, 1.433, 5.736], [10.094, 9.789, 17.395], [8.234, 2.994, 7.489], [7.525, 10.024, 10.759], [9.153, 5.465, 6.759], [5.326, 8.564, 11.959], [7.784, 1.611, 14.279], [6.089, 9.77, 6.97], [10.176, 0.703, 16.534], [6.962, 2.317, 11.454], [8.081, 5.749, 9.077], [10.377, 9.015, 11.049], [0.214, 2.378, 11.619], [5.876, 3.805, 6.35], [4.155, 2.542, 15.688], [0.324, 10.267, 11.962], [6.386, 5.306, 11.189], [1.261, 3.435, 10.896], [10.291, 7.312, 8.072], [7.688, 7.738, 7.547], [4.943, 3.433, 7.66], [6.858, 0.374, 14.946], [8.811, 6.591, 7.88], [9.366, 3.856, 6.607], [3.839, 0.305, 6.305], [4.038, 8.334, 10.944], [5.399, 0.698, 6.702], [2.756, 2.978, 11.343], [8.798, 5.974, 11.955], [7.054, 5.846, 13.914], [1.297, 2.886, 16.974], [10.402, 6.088, 12.131], [7.216, 6.139, 12.337], [5.242, 8.067, 8.76], [7.642, 3.366, 10.411], [9.311, 2.757, 18.326], [3.756, 8.474, 9.331], [8.5, 3.417, 5.217], [6.584, 8.789, 8.137], [5.352, 2.247, 11.225], [0.353, 7.55, 11.569], [1.533, 9.385, 7.156], [3.312, 3.668, 7.45], [7.314, 9.8, 9.186], [8.754, 9.039, 11.124], [0.505, 9.265, 9.549], [5.182, 1.82, 7.892], [0.644, 4.959, 14.898], [9.19, 1.147, 13.644], [4.018, 2.356, 12.176], [1.046, 8.33, 8.335], [6.901, 0.944, 17.752], [8.451, 9.752, 23.248], [4.953, 0.687, 24.776], [5.496, 6.439, 17.332], [10.252, 3.236, 20.43], [1.212, 1.216, 13.862], [5.036, 5.466, 18.89], [6.713, 9.227, 19.195], [4.989, 9.351, 21.12], [5.922, 2.617, 16.904], [10.198, 5.62, 22.967], [1.446, 4.5, 23.252], [3.201, 0.364, 22.964], [3.199, 5.611, 22.958], [3.246, 9.299, 19.23], [10.201, 0.369, 22.956], [2.059, 0.451, 18.046], [2.743, 8.971, 17.196], [6.701, 7.087, 24.349], [1.449, 0.686, 24.777], [1.422, 4.185, 21.236], [4.993, 0.033, 19.288], [1.446, 3.128, 24.727], [1.3, 7.128, 20.791], [7.94, 2.44, 15.733], [4.946, 3.129, 24.73], [6.896, 6.082, 15.94], [3.198, 3.085, 22.77], [8.274, 5.636, 17.353], [6.825, 3.118, 20.612], [8.448, 5.939, 24.783], [8.66, 1.889, 20.659], [8.434, 9.599, 21.102], [4.696, 6.844, 20.399], [0.773, 8.841, 16.921], [10.199, 8.342, 22.77], [6.7, 8.341, 22.766], [6.635, 7.882, 20.694], [10.2, 7.09, 24.355], [4.95, 5.938, 24.772], [6.874, 6.106, 19.585], [10.201, 3.093, 22.769], [0.098, 4.859, 19.043], [3.201, 7.084, 24.345], [3.2, 8.337, 22.762], [10.202, 1.836, 24.35], [6.702, 0.368, 22.959], [6.701, 1.834, 24.354], [3.04, 3.088, 20.686], [6.181, 3.681, 18.614], [8.451, 0.686, 24.776], [1.45, 9.751, 23.248], [3.2, 1.834, 24.355], [10.23, 8.357, 20.589], [4.985, 3.982, 21.043], [8.45, 8.381, 24.722], [3.05, 7.964, 20.724], [4.949, 8.379, 24.72], [8.452, 3.128, 24.724], [4.95, 4.496, 23.252], [6.701, 5.616, 22.96], [8.45, 4.503, 23.254], [6.316, 1.247, 20.249], [6.811, 8.086, 15.697], [8.497, 4.407, 20.803], [1.452, 8.38, 24.721], [4.951, 9.75, 23.248], [1.229, 1.937, 20.128], [8.135, 0.331, 19.516], [1.452, 5.938, 24.778], [1.451, 9.686, 21.076], [6.695, 3.089, 22.773], [6.596, 7.578, 11.958], [0.804, 5.74, 16.332], [2.79, 1.694, 16.769], [2.033, 4.196, 14.533], [0.233, 5.976, 13.728], [2.534, 7.034, 18.314], [3.116, 4.418, 19.153], [9.844, 7.423, 18.782], [7.078, 2.474, 13.111], [3.28, 4.906, 16.717], [10.095, 10.088, 19.046], [4.334, 1.751, 17.975], [2.013, 0.366, 19.848], [8.859, 5.914, 19.149], [2.535, 0.078, 13.841], [1.863, 5.382, 17.864], [5.758, 4.364, 15.758], [3.567, 1.156, 20.354], [10.014, 3.841, 15.197], [8.614, 7.084, 20.863], [4.961, 9.727, 17.264], [3.562, 7.94, 15.803], [6.72, 9.728, 16.489], [2.338, 8.827, 13.674], [3.903, 4.513, 14.787], [4.828, 8.579, 13.489], [9.839, 2.532, 16.607]]}, "structure_after_r2SCAN": {"cell_angstrom": [10.5, 10.5, 30.0], "elements": "O O Si O Si Si Si O O O O Si O O O O O O O Si O Si O Si O Si Si O O Si O Si O O O O O Si O O Si O Si Si O O Si O O O O Si Si O O O Si O Si O O O O O O O O Si O Si Si O Hf O O Hf O Hf O O Hf O Hf O O O O O Hf Hf O O Hf O O O O Hf O O Hf O O O O O O O Hf Hf O O O O Hf O Hf O Hf Hf O O Hf Hf Hf O O Hf O O Hf O Hf O O O O Hf O Hf O O O O O Ta O O O O O O O O O Al Ta Al Ta O O O O O O Ta O Ta O Ta", "tags": "01110001101101101001010101101101101111000100010111111011000110001001110122111111122221211221121121211211112212212122222112221121222221112211212111111111111111111111111111", "positions_angstrom": [[1.367, 3.552, 9.248], [0.864, 5.031, 11.312], [6.984, 4.709, 9.733], [4.506, 3.709, 13.04], [2.68, 0.043, 7.453], [1.785, 3.06, 7.752], [7.221, 2.867, 6.137], [3.037, 0.311, 15.456], [6.163, 10.017, 11.499], [1.906, 1.447, 7.685], [8.007, 1.095, 11.023], [3.641, 8.019, 14.015], [5.672, 4.278, 8.84], [8.719, 9.706, 16.855], [3.826, 6.403, 13.721], [3.459, 10.0, 8.799], [3.852, 1.075, 12.722], [0.466, 3.497, 6.827], [2.461, 7.602, 8.779], [0.199, 1.302, 12.684], [6.526, 1.433, 5.736], [10.284, 10.017, 17.113], [8.234, 2.994, 7.489], [7.589, 10.079, 10.733], [9.153, 5.465, 6.759], [5.408, 8.645, 11.856], [7.901, 1.797, 14.138], [6.089, 9.77, 6.97], [10.392, 0.933, 16.249], [7.075, 2.384, 11.326], [8.081, 5.749, 9.077], [10.433, 9.111, 11.054], [0.293, 2.508, 11.594], [5.876, 3.805, 6.35], [4.281, 2.764, 15.431], [0.424, 10.381, 11.922], [6.452, 5.269, 11.168], [1.346, 3.536, 10.867], [10.291, 7.312, 8.072], [7.688, 7.738, 7.547], [4.943, 3.433, 7.66], [6.955, 0.578, 14.761], [8.811, 6.591, 7.88], [9.366, 3.856, 6.607], [3.839, 0.305, 6.305], [4.059, 8.41, 10.937], [5.399, 0.698, 6.702], [2.856, 3.075, 11.234], [8.891, 6.074, 11.768], [7.188, 6.052, 13.745], [1.423, 3.132, 16.778], [10.481, 6.2, 12.017], [7.314, 6.237, 12.16], [5.242, 8.067, 8.76], [7.762, 3.398, 10.276], [9.425, 2.826, 18.155], [3.756, 8.474, 9.331], [8.5, 3.417, 5.217], [6.584, 8.789, 8.137], [5.473, 2.316, 11.065], [0.459, 7.664, 11.535], [1.533, 9.385, 7.156], [3.312, 3.668, 7.45], [7.314, 9.8, 9.186], [8.819, 9.127, 11.166], [0.505, 9.265, 9.549], [5.182, 1.82, 7.892], [0.772, 5.127, 14.72], [9.32, 1.296, 13.583], [4.15, 2.473, 12.012], [1.046, 8.33, 8.335], [6.988, 1.176, 17.536], [8.653, 10.105, 22.946], [5.155, 1.041, 24.473], [5.643, 6.663, 17.114], [10.448, 3.507, 20.196], [1.368, 1.364, 13.774], [5.212, 5.75, 18.709], [6.956, 9.518, 18.871], [5.224, 9.69, 20.821], [6.046, 2.866, 16.655], [10.4, 5.973, 22.665], [1.648, 4.854, 22.95], [3.403, 0.717, 22.662], [3.401, 5.964, 22.655], [3.433, 9.618, 18.976], [10.403, 0.722, 22.654], [2.187, 0.717, 17.784], [2.947, 9.201, 16.956], [6.903, 7.44, 24.047], [1.651, 1.039, 24.474], [1.622, 4.503, 20.935], [5.214, 0.336, 18.997], [1.648, 3.481, 24.424], [1.474, 7.45, 20.53], [8.048, 2.656, 15.567], [5.148, 3.483, 24.428], [7.038, 6.298, 15.744], [3.4, 3.439, 22.468], [8.448, 5.862, 17.122], [7.02, 3.427, 20.332], [8.65, 6.293, 24.48], [8.829, 2.2, 20.504], [8.626, 9.934, 20.805], [4.901, 7.181, 20.162], [0.973, 9.076, 16.66], [10.401, 8.696, 22.467], [6.902, 8.694, 22.464], [6.844, 8.216, 20.403], [10.402, 7.443, 24.052], [5.152, 6.291, 24.469], [7.069, 6.406, 19.34], [10.403, 3.446, 22.466], [0.248, 5.076, 18.761], [3.403, 7.438, 24.043], [3.402, 8.69, 22.459], [10.404, 2.189, 24.048], [6.904, 0.722, 22.656], [6.903, 2.187, 24.052], [3.23, 3.384, 20.407], [6.334, 3.948, 18.35], [8.653, 1.039, 24.474], [1.652, 10.104, 22.946], [3.402, 2.188, 24.052], [10.41, 8.676, 20.288], [5.178, 4.331, 20.753], [8.652, 8.735, 24.42], [3.226, 8.268, 20.438], [5.151, 8.732, 24.417], [8.654, 3.481, 24.422], [5.152, 4.85, 22.949], [6.903, 5.969, 22.658], [8.652, 4.856, 22.952], [6.515, 1.572, 19.971], [6.966, 8.284, 15.483], [8.702, 4.723, 20.517], [1.654, 8.733, 24.418], [5.153, 10.104, 22.946], [1.426, 2.22, 19.884], [8.351, 0.711, 19.243], [1.654, 6.292, 24.476], [1.644, 10.005, 20.788], [6.897, 3.442, 22.471], [6.637, 7.625, 11.677], [0.932, 5.95, 16.126], [2.907, 1.908, 16.475], [2.141, 4.364, 14.299], [0.277, 6.157, 13.61], [2.754, 7.284, 18.115], [3.322, 4.672, 18.869], [10.057, 7.682, 18.505], [7.209, 2.643, 12.959], [3.389, 5.15, 16.431], [10.257, 10.348, 18.752], [4.456, 1.974, 17.676], [2.24, 0.668, 19.572], [9.047, 6.194, 18.903], [2.681, 0.213, 13.66], [2.04, 5.646, 17.622], [5.862, 4.603, 15.523], [3.78, 1.468, 20.066], [10.127, 4.02, 14.998], [8.814, 7.404, 20.594], [5.111, 9.911, 17.034], [3.653, 8.034, 15.613], [6.881, 9.913, 16.285], [2.472, 8.98, 13.478], [4.029, 4.701, 14.534], [4.999, 8.67, 13.408], [9.999, 2.73, 16.412]]}, "run_times": ["melt and quench of 2 cells with the learned potential PET-MAD, 64 runs (170 atoms): 2,696 to 5,265 s each on 4 vCPUs (AMD EPYC, Intel Xeon).", "r²SCAN relaxation, 128 runs (170 atoms): 122 to 1,030 s each on 16 vCPUs (AMD EPYC, Intel Xeon).", "HSE06 single point, 4 runs (170 atoms): 577 to 1,175 s each on 16 vCPUs (Intel Xeon)."]}